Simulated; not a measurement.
{"formula": "Mg(BH4)2", "space_group": "P4_2nm", "property": "Bader charges", "method": {"name": "r²SCAN, with Bader's analysis of the density", "program": "our DFT code", "known_error": "In our tests on over 100 crystals, our DFT code's and VASP's mean charges of an element differed by 0.01 e in the median, and by about 0.3 e at most, in perchlorates, where our DFT code's match a calculation with all the electrons."}, "notes": ["A Bader charge is not an oxidation state: in a salt it's usually smaller, and in an alloy it also counts how the atoms share the space.", "Our own script averages the atoms' charges, and gives any maximum of the density on a bond between two like atoms of a non-metal or metalloid to those atoms.", "The remaining notes are on the crystal's structure and ground state.", "The gap in r²SCAN is typically 20 to 30% too narrow, by our tests."], "values": {"mean_charges_e": {"Mg": 1.74, "B": 1.78, "H": -0.66}, "mean_basin_volumes_Å3": {"Mg": 6.0, "B": 3.9, "H": 10.0}}, "structure": {"cell": {"a": 5.79, "c": 5.61}, "sites": [["Mg", "2a", 0, 0, 0], ["B", "4c", 0.2358, 0.2358, 0.2617], ["H", "4c", 0.2253, 0.2253, 0.4759], ["H", "4c", 0.3751, 0.3751, 0.185], ["H", "8d", 0.0476, 0.2986, 0.1888]], "relaxed_in": "r²SCAN", "starting_structure": "a calculated one from the Materials Project"}, "ground_state": {"method": "r²SCAN", "program": "our DFT code", "energy_above_hull_meV_per_atom": 31, "magnetic_order": "none"}, "notes_on_the_results": {"notes": ["The remaining notes are on the crystal's structure and ground state.", "The crystal lies 31 meV per atom above another structure of this formula, one from the Materials Project in space group I-4m2."]}, "run_times": {"this_property": ["Our DFT code, r²SCAN single point with Bader charges (22 atoms, 200 k-points): 22 s on 4 vCPUs (AMD EPYC)."]}}